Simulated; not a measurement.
{"formula": "Sr2CaWO6", "space_group": "I4/m", "property": "point defect", "of": {"defect": "O vacancy", "site": ["O", "4e", 0, 0, 0.2694]}, "method": {"name": "r²SCAN supercell at one k-point, searched from several starting structures in PBEsol, corrected for its size, and set against HSE06's band edges", "program": "VASP 6.6.1, with our DFT code for the band edges and the permittivity, and pydefect 0.10.1 for the correction", "known_error": "Seven anion vacancies' levels were 0.6 eV from measured ones on average; formation energies were 0.5 eV off for Schottky and Frenkel pairs, nearly all in halides, and a like calculation of neutral oxygen vacancies was 0.8 eV off."}, "notes": ["Only the nearest neighbours are listed, so longer bonds may be left out. In such a compound of W, HSE06's gap may be too wide as well as too narrow, and the levels' depths err with it. The edges' error also passes into the formation energies of charged states, and of those with a shallow or localised carrier.", "The remaining notes are on the crystal's structure and ground state.", "A real form can lie above another if it is made at high pressure or temperature. DFT can also misrank two forms, as r²SCAN puts rutile above anatase, and hcp Co above bcc.", "In a wide-gap oxide of Ti, V, Nb, Ta, Mo or W, the gap in r²SCAN is typically 0 to 15% below the measured edge of absorption, by our tests."], "caution": "Some of these results are doubtful; see the notes after them.", "structure": {"cell": {"a": 5.754, "c": 8.355}, "sites": [["Sr", "4d", 0, 0.5, 0.25], ["Ca", "2a", 0, 0, 0], ["W", "2b", 0, 0, 0.5], ["O", "4e", 0, 0, 0.2694], ["O", "8h", 0.2091, 0.3366, 0]], "relaxed_in": "r²SCAN", "starting_structure": "a calculated one from the Materials Project"}, "values": {"host_band_gap_eV": 4.53, "stable_charges": [2, 1, 0], "further_charges_may_be_stable": true, "transition_levels": [{"charges": "+2/+1", "above_valence_band_eV": 3.5, "below_conduction_band_eV": 1.03, "kind": "electron localised at the defect"}, {"charges": "+1/0", "above_valence_band_eV": null, "below_conduction_band_eV": null}], "formation_energy_with_fermi_level_at_valence_band_top_eV": {"+2": -5.97, "+1": -2.47, "0": 2.06}, "formation_energy_with_fermi_level_in_mid_gap_eV": -1.44, "growth_for_these_energies": {"favours_the_defect": "most", "chemical_potentials_from_elements_at_0_K_eV": {"O": -4.03}, "in_equilibrium_with": ["elemental W", "solid Sr₃WO₆ from the Materials Project", "solid CaO from the Materials Project"]}, "opposite_growth": {"chemical_potentials_from_elements_at_0_K_eV": {"O": -1.1}, "in_equilibrium_with": ["O₂ gas at 1000 K and 1 bar"], "adds_to_formation_energy_eV": 2.92}, "unpaired_electrons": {"+2": 0, "+1": 1, "0": 0}, "capture_of_a_carrier": {"charge_before": 1, "captures": "hole", "zero_phonon_line_eV": 3.5, "relaxation_energy_eV": 0.92, "mean_phonon_energy_meV": 82, "huang_rhys_factor": 11.3, "classical_barrier_to_nonradiative_capture_eV": 1.81, "emission_peak_if_radiative_eV": 2.58, "emission_width_at_300_K_eV": 0.67}}, "ground_state": {"method": "r²SCAN", "program": "our DFT code", "energy_above_hull_meV_per_atom": 17, "magnetic_order": "none"}, "notes_on_the_results": {"notes": ["The perfect crystal gains by a distortion that a defect or a carrier set off in another calculation, so it is probably unstable at 0 K, and these numbers are for the undistorted form.", "Charges from +2 to 0 were calculated, in a supercell of 60 atoms whose images lie 10.0 Å apart. There, at one mean-value k-point, away from Γ, VASP relaxed eight defect structures with PBEsol, and then, with r²SCAN, the best at each charge that the defect held. A relaxation stops, often at its first step in the second functional, once it is predicted to gain under 4 meV more in the first or 8 meV in the second, and that gain is counted. One that runs out of steps may have up to 50 meV left. The size correction (after Kumagai and Oba) uses a static permittivity of 18 to 32 by axis. Of two sites it is on the one that is lowest at a charge of +2, by 0.07 eV in PBEsol. Its other charges were started only there, and on another site its levels may differ.", "Aligned by the mean electrostatic potential, HSE06's valence-band top lies 0.73 eV below r²SCAN's, and its conduction-band bottom 0.40 eV above r²SCAN's, whose gap is 3.40 eV with the supercell's settings. These values leave out spin–orbit coupling, which narrows the ground state's gap by 0.03 eV. Unless it is said below, a deep level stays put while those edges move, so its depth changes by that edge's shift.", "At the level (+2/+1) the electron is localised on a single W (one with 5 O neighbours). Its energy is taken from the orbital that it fills, in the distorted cell with that orbital empty, since r²SCAN would spread it out, and moves with the conduction-band bottom from r²SCAN to HSE06. The level (+1/0) isn't settled, since if the localised electron comes out too deep, it comes out too near the conduction band. The crossing (+2/0) doesn't depend on that, and lies 4.02 eV above the valence-band top.", "At a charge of +2, one O atom nearby moves 1.1 Å, to lie between two empty sites, and then has 1 W at 1.85 Å, while 4 other O atoms move 0.7 to 0.8 Å. At a charge of 0, its nearest W (at first 1.93 Å away) moves about 0.05 Å inwards, and its nearest Ca (at first 2.25 Å away) moves about 0.05 Å inwards. At a charge of +1 the defect has the localised electron. 72% of its orbital is on one W, with 13% in all on two O nearby. The W's 5 bonds to O, of 1.84 to 1.90 Å, lengthen by between 0.00 and 0.08 Å.", "At a charge of +1 the defect can capture a hole from the valence-band top, which frees 3.50 eV. The atoms then move, by 2.5 amu^½ Å in mass-weighted distance, and give 0.92 eV to phonons, so the emission peaks at 2.58 eV. Of that relaxation, 0.33 eV is the correction for the cell's size, mostly for the ions' polarisation beyond it. The motion and its forces are only those within the cell. By the forces that set off that motion, the phonons' mean energy is 82 meV, and so the Huang–Rhys factor is 11. That makes the band 0.65 eV wide at half its height in the cold, and 0.67 eV at 300 K. The two states' parabolas cross 1.8 eV up, which is the classical barrier to capture without light. Any error in HSE06's gap passes into these energies. Stiff modes rule the phonons' mean energy, so the Huang–Rhys factor is a lower bound. The hole is taken from its band's edge, though by this method it first traps itself in this crystal, by 0.90 eV, which would lower the zero-phonon line by as much. In our tests in GaN, this method's emission peaks were 0.15 to 0.9 eV too low.", "No run was made at a negative charge, since the search stops where PBEsol shows no level of the defect's own for more electrons, so such a state isn't ruled out.", "By this method an electron also traps itself in the perfect crystal, by 0.69 eV, so no more than the rest of its depth binds it to the defect.", "These numbers aren't settled, and are only for information. Counted from the valence-band top, the runs put the level (+1/0) at 4.53 eV.", "O₂ is taken as no richer than at 1000 K and 1 bar, and all else is at 0 K. With the Fermi level less than 2.99 eV above the valence-band top its energy is below zero, so it would form until it had pushed the Fermi level back.", "The remaining notes are on the crystal's structure and ground state.", "The crystal lies 17 meV per atom above another structure of this formula, a measured one (COD 2104688) in space group P2_1/c."]}, "run_times": {"this_property": ["Our DFT code, HSE06 single point with band energies (10 atoms, 4×4×4 k-mesh, bands at 3 k-points): 25 s on 16 vCPUs (AMD EPYC).", "Our DFT code, r²SCAN single point with band energies (10 atoms, 5×5×5 k-mesh, bands at 4 k-points): 8 s on 4 vCPUs (AMD EPYC).", "Our DFT code, r²SCAN DFPT Γ-point phonons, permittivity and Born charges with their ground state (10 atoms, 4×4×4 k-mesh, further k-points of its own for the field's response): 13 s on 16 vCPUs (AMD EPYC).", "pydefect, finite-size charge corrections, 10 runs: 2 to 3 s each on 4 vCPUs, summing to 22 s.", "Its runs, timed or not, include those on the perfect crystal, and any on an element, but not those behind its hull of competing phases."]}}